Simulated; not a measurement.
{"subject": "Segregation of Ru in place of Si to the (131) twin boundary of TiSi2 (C54)", "series": ["Guests in place of Si at the (131) twin boundary of TiSi2 (C54), in which the guest changes", "Ru in place of Si at the grain boundaries of TiSi2 (C54), in which the boundary changes"], "method": "Plane-wave PAW r²SCAN, at a cutoff of 450 eV, with no spin–orbit coupling, zero-point energy or entropy. The periodic cell has 144 sites and one guest for every 0.73 nm² of the boundary, 8.3 Å from its images. Its size is fixed, and its second boundary, whose atoms are held, is 13.7 Å away. The learned potential PET-MAD proposed forms at the boundary from 75 starts. r²SCAN relaxed 6 of those forms, mostly the likeliest to be lowest. The perfect crystal, in a cell of 96 sites, was searched likewise. Throughout, the perfect crystal included, the guest replaces one Si atom. It may prefer another sort of site, which isn't compared here. A guest beside a vacancy wasn't tried, and a large one may lie lower there. Relaxations ran to 0.015 eV/Å, looser than the program's default, on 5 k-points with a Gaussian smearing of 0.25 eV. Each energy is a single point on 27 k-points, at a smearing of 0.15 eV, with a search for lower electronic states, extrapolated to no smearing. In those the program solves a few k-points and interpolates to the rest, which isn't its default, and the search's trials take a coarser mesh. The other cells' meshes are about as dense. The other methods are such single points on r²SCAN's lowest structures, scaled to their own volume of TiSi2: PBEsol (360 eV, lengths × 0.996) and RPBE (360 eV, lengths × 1.0114). Neighbours are an element's atoms up to 1.25 times as far as its nearest. A segregation energy is a form's energy less that of the guest's lowest form in the perfect crystal, so a negative one means that the boundary binds it. Whether the guest would dissolve or precipitate isn't tested.", "known_errors": "In our tests on 6 cases in conducting compounds, twice the area moved the lowest segregation energy by 0.03 eV on average (3% of the mean size, and at most 0.05 eV), and the change in the work of separation by 0.02 eV on average (2% of the mean size, and at most 0.03 eV). Harder searches on other potentials found a form over 0.05 eV lower, in the bulk or at the boundary, in 1 of 20 random cases, and on the faces in 1 of 20. The wider cells were of NiAl, RuAl and TiN, the searches were in those, ZrN and TaN, and neither had a silicide or an antisite.", "lab_check": "Too few measurements could be compared to pass or fail our segregation energies in conducting compounds. Against the only one, a loosely measured free energy in NiAl, r²SCAN bound the guest too strongly, by 438% of the measured size.", "clean_boundary": {"method": "r²SCAN", "crystal": "C54", "disorientation_deg": 66.71, "energy_J_m2": 0.543, "excess_volume_A": -0.03, "work_of_separation_J_m2": 3.09, "roomiest_hole_radius_A": 1.89, "roomiest_hole_radius_in_the_bulk_A": 1.74, "repeat_in_coincidence_cells": 1, "found_by": "A search of 1,175 trials on interatomic potentials, ranked by the learned PET-MAD, varied the grains' slide, the boundary's number of atoms and its repeat, at the crystal's composition. r²SCAN relaxed the lowest candidates, and this is the lowest of those that ended soundly, or the simplest that ties with it."}, "in_the_perfect_crystal": [{"form": "in place of Si", "r²SCAN": {"site_without_the_guest": {"neighbours": "5 Si at a mean 2.66 Å and 5 Ti at a mean 2.67 Å", "Voronoi_volume_A3": 13.9}, "guest_to_neighbours_A": {"Ti": [2.54, 2.55, 2.55, 2.87, 2.88], "Si": [2.55, 2.55, 2.63, 2.63, 2.79, 2.99, 2.99]}, "guest_Voronoi_volume_A3": 13.6, "largest_move_of_the_host_A": 0.17, "guest_Bader_charge_e": -0.93}}], "at_the_boundary": [{"form": "in place of Si, 0.6 Å from the plane (the roomiest site)", "such_places_per_nm2": 2.74, "r²SCAN": {"site_without_the_guest": {"neighbours": "5 Si at a mean 2.64 Å and 4 Ti at a mean 2.63 Å", "Voronoi_volume_A3": 14.2}, "guest_off_that_site_A": 0.63, "guest_to_neighbours_A": {"Si": [2.42, 2.47, 2.48, 2.53, 2.55, 2.84, 2.95], "Ti": [2.53, 2.6, 2.88, 2.99]}, "guest_Voronoi_volume_A3": 13.4, "largest_move_of_the_host_A": 0.45, "guest_Bader_charge_e": -1.04, "segregation_energy_eV": -1.44}}, {"form": "in place of Si, 0.4 Å from the plane", "such_places_per_nm2": 2.74, "r²SCAN": {"site_without_the_guest": {"neighbours": "6 Si at a mean 2.68 Å and 4 Ti at a mean 2.67 Å", "Voronoi_volume_A3": 14.1}, "guest_off_that_site_A": 1.16, "guest_to_neighbours_A": {"Si": [2.33, 2.39, 2.42, 2.48, 2.5], "Ti": [2.66, 2.99, 3.02, 3.17, 3.32]}, "guest_Voronoi_volume_A3": 14.4, "largest_move_of_the_host_A": 0.44, "guest_Bader_charge_e": -1.06, "segregation_energy_eV": -1.04}}, {"form": "in place of Si, 1.0 Å from the plane", "such_places_per_nm2": 2.74, "r²SCAN": {"site_without_the_guest": {"neighbours": "6 Si at a mean 2.67 Å and 4 Ti at a mean 2.64 Å", "Voronoi_volume_A3": 13.8}, "guest_off_that_site_A": 0.61, "guest_to_neighbours_A": {"Si": [2.39, 2.41, 2.43, 2.7, 2.73, 2.77, 2.78], "Ti": [2.67, 2.68, 2.87, 3.12]}, "guest_Voronoi_volume_A3": 13.7, "largest_move_of_the_host_A": 0.46, "guest_Bader_charge_e": -1.0, "segregation_energy_eV": -0.97}}, {"form": "in place of Si, 1.9 Å from the plane (the tightest site)", "such_places_per_nm2": 2.74, "r²SCAN": {"site_without_the_guest": {"neighbours": "6 Si at a mean 2.69 Å and 5 Ti at a mean 2.66 Å", "Voronoi_volume_A3": 13.6}, "guest_to_neighbours_A": {"Si": [2.36, 2.54, 2.59, 2.69, 2.69], "Ti": [2.52, 2.57, 2.61, 2.83, 2.87]}, "guest_Voronoi_volume_A3": 13.4, "largest_move_of_the_host_A": 0.23, "guest_Bader_charge_e": -1.11, "segregation_energy_eV": -0.79}}, {"form": "in place of Si, 0.4 Å from the plane", "such_places_per_nm2": 2.74, "r²SCAN": {"site_without_the_guest": {"neighbours": "5 Si at a mean 2.80 Å and 6 Ti at a mean 2.63 Å", "Voronoi_volume_A3": 14.1}, "guest_off_that_site_A": 0.48, "guest_to_neighbours_A": {"Ti": [2.47, 2.54, 2.79, 2.82, 2.85, 2.86], "Si": [2.6, 2.65, 2.68, 2.73, 2.78, 2.85]}, "guest_Voronoi_volume_A3": 14.1, "largest_move_of_the_host_A": 0.22, "guest_Bader_charge_e": -0.9, "segregation_energy_eV": -0.72}}, {"form": "in place of Si, 1.8 Å from the plane", "such_places_per_nm2": 2.74, "r²SCAN": {"site_without_the_guest": {"neighbours": "5 Si at a mean 2.62 Å and 5 Ti at a mean 2.68 Å", "Voronoi_volume_A3": 13.8}, "guest_to_neighbours_A": {"Si": [2.41, 2.54, 2.56, 2.6, 2.69, 2.99], "Ti": [2.56, 2.69, 2.7, 2.72, 2.82]}, "guest_Voronoi_volume_A3": 13.6, "largest_move_of_the_host_A": 0.24, "guest_Bader_charge_e": -1.01, "segregation_energy_eV": -0.45}}], "lowest_form": {"segregation_energy_eV": {"r²SCAN": -1.44, "PBEsol": -1.42, "RPBE": -1.34}, "agreement": "The methods agree on the sign. In r²SCAN, PBEsol and RPBE the boundary binds the guest. They span 0.10 eV, or 7% of the largest."}, "cohesion": {"method": "The cell is parted at the weakest cut that was found for the clean boundary (others may be as weak) by 13 Å of vacuum, with a dipole correction, and relaxed. The change in the work of separation is the guest's energy on the faces less that in its lowest form at the boundary (Rice and Wang's measure), so a positive one strengthens it and a negative one embrittles it. This is ideal brittle parting, with no plasticity, and it matters only as far as the guest gathers there. r²SCAN relaxed 4 of the potential's forms on the faces.", "lab_check": "Too few measurements could be compared to pass or fail our changes to cohesion in conducting compounds. r²SCAN had the right sign for 0 of 2 guests that mechanical tests find to strengthen NiAl's boundaries, or for 2 of 2 with the guest left where the cut finds it. No other compound was checked.", "with_the_guest_in_its_lowest_form_on_or_just_under_either_face": {"form": "in place of Si, 0.4 Å beneath the outermost plane of a face that ends in Si and Ti, though open to the vacuum", "r²SCAN": {"site_without_the_guest": {"neighbours": "4 Ti at a mean 2.61 Å and 5 Si at a mean 2.76 Å"}, "guest_off_that_site_A": 1.06, "guest_to_neighbours_A": {"Si": [2.33, 2.37, 2.42, 2.58], "Ti": [2.52, 2.68, 2.7]}, "largest_move_of_the_host_A": 0.9, "guest_Bader_charge_e": -1.22, "change_in_work_function_eV": 0.07, "segregation_energy_eV": -1.24}, "change_in_work_of_separation_eV_per_guest": {"r²SCAN": 0.2, "PBEsol": 0.35, "RPBE": 0.24}, "at_this_coverage": {"r²SCAN": {"J_m2": 0.04, "percent_of_the_clean_work": 1.4}}, "agreement": "The methods agree on the sign. In r²SCAN, PBEsol and RPBE it raises the work of separation of the boundary. They span 0.15 eV, or 43% of the largest."}, "with_the_guest_left_where_that_cut_finds_it": {"form": "in place of Si, 0.3 Å beneath the outermost plane of a face that ends in Si and Ti", "r²SCAN": {"site_without_the_guest": {"neighbours": "5 Si at a mean 2.76 Å and 4 Ti at a mean 2.64 Å"}, "guest_off_that_site_A": 0.37, "guest_to_neighbours_A": {"Si": [2.35, 2.54, 2.74, 2.74], "Ti": [2.53, 2.68, 2.77, 3.0]}, "largest_move_of_the_host_A": 0.27, "guest_Bader_charge_e": -0.8, "change_in_work_function_eV": 0.02, "segregation_energy_eV": -0.84}, "change_in_work_of_separation_eV_per_guest": {"r²SCAN": 0.6, "PBEsol": 0.62, "RPBE": 0.53}, "at_this_coverage": {"r²SCAN": {"J_m2": 0.13, "percent_of_the_clean_work": 4.3}}, "agreement": "The methods agree on the sign. In r²SCAN, PBEsol and RPBE it raises the work of this parting, which isn't the easiest. They span 0.09 eV, or 15% of the largest."}}, "structure": {"about": "The lowest form at the boundary, relaxed in r²SCAN, in Å, from the guest outwards. The boundary is normal to z.", "cell": [[6.264, 7.484, 0.0], [-3.506, 7.484, 0.0], [0.0, 0.0, 27.433]], "atoms": "Ru 0.00 0.00 0.00; Si 2.38 -0.35 -0.20; Si 0.01 -1.46 -1.99; Si -2.46 -0.31 -0.14; Ti -1.39 2.07 0.41; Si 1.10 2.27 -0.16; Si -1.13 1.10 -2.00; Ti 1.27 0.82 2.11; Si -1.20 0.39 2.54; Ti 1.31 0.72 -2.46; Si 1.09 -2.71 0.40; Ti -1.36 -2.65 -0.18; Ti -0.06 -2.02 2.62; Si -2.51 -1.64 2.05; Si 2.42 -1.68 2.15; Si -2.47 -1.67 -2.35; Si 2.44 -1.71 -2.39; Si 0.02 3.29 2.17; Si 0.09 3.21 -2.43; Ti 3.62 1.89 0.40; Ti -3.69 0.84 2.01; Ti -1.18 -0.40 -4.19; Ti -3.61 0.78 -2.39; Si 3.72 1.23 -2.09; Ti 1.15 -3.88 -1.92; Si 3.69 0.40 2.70; Si 1.19 -0.74 4.43; Si 2.48 2.96 2.66; Si 0.03 1.79 4.34; Ti 0.07 4.74 -0.17; Ti 2.50 3.62 -1.90; Si -1.36 -4.16 2.15; Si -1.30 -4.18 -2.42; Si 1.27 -0.79 -4.79; Si -0.30 -5.01 -0.15; Si 0.09 1.73 -4.74; Si 2.50 4.36 0.55; Si -0.01 -2.88 -4.17; Si -1.24 -1.06 4.89; Si -2.36 2.08 -4.23; Si 1.07 -4.49 2.66; Si 2.53 2.10 -4.25; Ti 3.71 -0.39 -4.17; Ti -2.41 1.41 4.93; Ti 2.48 1.40 4.93; Si -3.68 -0.72 4.41; Ti -2.52 -3.21 4.41; Si -3.62 -0.78 -4.77; Si -0.08 -3.59 4.97; Ti 1.33 5.40 2.65; Si 3.65 -1.08 4.92; Ti -1.14 4.27 4.42; Ti -2.45 -3.25 -4.77; Si 1.37 4.60 -4.17; Si 1.31 3.87 4.99; Ti -1.07 4.21 -4.76; Si 1.39 6.00 -2.02; Ti 0.02 0.26 6.67; Si -2.34 0.63 -6.44; Si -1.18 -1.90 -6.51; Si 2.54 0.63 -6.44; Ti 0.10 0.24 -7.05; Si 1.20 -2.21 6.63; Si 1.26 6.99 0.29; Si -1.34 -5.68 4.37; Ti 1.37 3.11 -6.48; Si -1.14 2.73 6.71; Si 1.27 -2.24 -7.02; Si -1.29 -5.74 -4.73; Si -2.42 -0.13 7.26; Si -1.07 2.71 -7.09; Si 2.46 -0.13 7.27; Si 1.30 2.38 7.20; Ti -1.25 -2.61 7.23; Ti -0.01 -4.38 -6.47; Si -3.69 -2.20 6.62; Si -3.62 -2.23 -7.01; Si 0.20 5.59 -6.50; Si -2.52 -4.75 6.71; Ti 0.14 4.87 7.24; Si -0.08 -5.09 7.20; Si -2.45 -4.77 -7.09; Si 1.38 1.59 -8.80; Si 0.04 -1.27 8.97; Si -1.16 1.25 8.94; Ti -2.35 -0.88 -8.77; Ti 2.54 -0.88 -8.77; Si -1.17 -3.36 -8.74; Si 0.10 -1.27 -9.35; Si -1.06 1.26 -9.30; Si -3.50 1.59 -8.80; Si 0.21 4.12 -8.74; Ti 1.29 0.87 9.56; Ti 1.19 -3.76 8.94; Si 3.73 1.25 8.94; Si -2.40 -1.63 9.46; Si 2.49 -1.63 9.46; Ti -1.36 -7.22 6.67; Ti 2.57 3.73 8.93; Si 0.12 3.34 9.53; Ti 1.27 -3.75 -9.32; Si 3.83 1.26 -9.30; Ti -1.27 -7.24 -7.04; Ti -3.59 0.87 9.56; Ti 2.65 3.74 -9.32; Si -1.26 -4.14 9.52; Si 1.42 6.22 8.97; Si 1.36 0.12 -11.01; Si 1.47 6.22 -9.34; Ti 0.20 2.61 -11.07; Ti -1.21 -0.32 11.32; Si -3.52 0.12 -11.01; Si -2.32 -2.42 -11.07; Si 0.01 -2.86 11.24; Si 2.57 -2.42 -11.07; Si 1.23 -0.80 11.59; Ti -1.07 -0.27 -11.69; Si -2.31 2.14 11.37; Si 2.57 2.14 11.37; Si 0.10 1.94 11.70; Si 0.13 -2.75 -11.58; Ti 3.68 -0.32 11.32; Si -2.25 2.19 -11.65; Si 2.64 2.19 -11.65; Ti -1.17 -4.87 -11.07; Si -3.66 -0.80 11.59; Si 1.39 4.63 11.24; Ti 3.81 -0.27 -11.69; Ti -2.41 -3.17 11.78; Ti -1.03 4.31 11.78; Si 1.51 4.74 -11.58; Si -1.28 -5.54 11.70; Si 0.27 1.03 -13.38; Ti 1.43 -1.36 -13.35; Si -0.98 -1.88 13.53; Si -0.99 3.65 -13.18; Si -2.22 0.83 13.57; Ti -3.46 -1.36 -13.35; Si 2.66 0.83 13.57; Si -2.37 -3.84 -13.18; Ti 1.47 3.22 13.54; Ti 0.09 -4.27 13.54; Si 0.40 5.61 13.53; Si -1.11 -6.46 -13.38"}, "run_times": ["relaxations with the learned potential PET-MAD, which propose the guest's sites, 3 runs (96 to 144 atoms): 95 to 361 s each on 16 vCPUs (AMD EPYC, Intel Xeon).", "r²SCAN relaxation, 19 runs (96 to 144 atoms): 79 to 1,692 s each on 8 vCPUs (AMD EPYC, Intel Xeon).", "r²SCAN single point, with a search for lower electronic states, in the DFT code, 2 runs (96 atoms): 330 to 475 s each on 8 vCPUs (AMD EPYC, Intel Xeon).", "PBEsol stresses of the perfect crystal, for its lattice, in the DFT code (6 atoms): 76 s on 16 vCPUs (AMD EPYC).", "PBEsol single point, with a search for lower electronic states, in the DFT code, 2 runs (96 atoms): 216 to 245 s each on 8 vCPUs (AMD EPYC).", "RPBE stresses of the perfect crystal, for its lattice, in the DFT code (6 atoms): 59 s on 16 vCPUs (AMD EPYC).", "RPBE single point, with a search for lower electronic states, in the DFT code, 2 runs (96 atoms): 179 to 201 s each on 8 vCPUs (AMD EPYC).", "r²SCAN single point, with a search for lower electronic states, in the DFT code, 8 runs (144 atoms): 489 to 1,298 s each on 16 vCPUs (AMD EPYC 9755, Intel Xeon).", "PBEsol single point, with a search for lower electronic states, in the DFT code, 2 runs (144 atoms): 276 to 318 s each on 16 vCPUs (Intel Xeon).", "RPBE single point, with a search for lower electronic states, in the DFT code, 2 runs (144 atoms): 360 to 762 s each on 16 vCPUs (Intel Xeon).", "r²SCAN single point, with a search for lower electronic states, in the DFT code, 3 runs (144 atoms): 59 to 69 s each on one H100.", "PBEsol single point, with a search for lower electronic states, in the DFT code, 3 runs (144 atoms): 25 to 28 s each on one H100.", "RPBE single point, with a search for lower electronic states, in the DFT code, 3 runs (144 atoms): 26 to 29 s each on one H100."]}